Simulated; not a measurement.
{"formula": "La2YMnS5", "space_group": "Cmc2_1", "property": "orbital make-up of the electronic states", "method": {"name": "r²SCAN, with Löwdin's projections of the states", "program": "our DFT code", "known_error": "In our tests on 61 crystals, our DFT code and VASP agreed within 0.05 eV on a centre and 1 point on a share nine times in ten, but another choice of orbitals often changes a share by 10 to 60% of itself, and typically moves a centre by 0.1 eV, or by 0.3 for an early metal's d and 0.7 for a metal's p."}, "notes": ["Our DFT code projects the states on free atoms' orbitals, made orthogonal by Löwdin's method, and our own script averages over energy, so counts and shares are approximate.", "A shell's centre is the mean energy of the middle 80% of its filled states, over all its element's atoms, and its marks are the means around their 10% and 90% points. Its count includes its share of the bonds, so a formally empty shell has one too.", "Energies are from the Fermi level, and states are counted down to −12 eV, or −17 for La 5d, Y 4d and S 3p. A shell may have gaps between its marks, so its centre is a mean and needn't be a level. Weight in a distant band can pull a mark far out, and the centre too.", "Densities of states are of both spins, and are converged to about 5%, except beside narrow peaks and in dips. Those at the Fermi level are averaged over about 0.1 eV, so beside a steep edge they take in its tail.", "The rest of the states lies in shells that aren't named, such as most elements' outer s, or in no orbital, as between the atoms. Most metals' empty p shells aren't projected on, so their neighbours' counts and shares take in part of that weight.", "The d shells of La and Y are wide enough to take in part of the neighbours' states, so their weight in the filled states and at the Fermi level can be too high.", "The f shell of La is empty in the free atom, so its count is mixed in from other states, and its weight in the filled states and at the Fermi level depends much on the projection.", "The remaining notes are on the crystal's structure and ground state.", "Without a U, r²SCAN can turn an insulating sulfide or selenide with moments into a metal, as r²SCAN did GaV₄S₈ in our tests, though most such metals had no gap in HSE06 either.", "r²SCAN can give a metal moments that are too large, or that the real one lacks, and can choose the wrong order."], "caution": "The crystal's structure or ground state is in some doubt; see the notes after the results.", "structure": {"cell": {"a": 3.97, "b": 16.902, "c": 12.159}, "sites": [["La", "4a", 0, 0.1118, 0], ["La", "4a", 0, 0.1322, 0.3698], ["Y", "4a", 0, 0.2, 0.6698], ["Mn", "4a", 0, 0.4561, 0.2386], ["S", "4a", 0, 0.0423, 0.6354], ["S", "4a", 0, 0.2892, 0.0147], ["S", "4a", 0, 0.3175, 0.3256], ["S", "4a", 0, 0.3594, 0.6824], ["S", "4a", 0, 0.4923, 0.916]], "relaxed_in": "r²SCAN", "starting_structure": "a calculated one from the Alexandria database"}, "values": {"filled_shells": {"La 5d": {"electrons_per_atom": 1.8, "centre_eV": null, "lower_mark_eV": null, "upper_mark_eV": -1.1}, "La 4f": {"electrons_per_atom": 0.2, "centre_eV": -3.28, "lower_mark_eV": -5.2, "upper_mark_eV": -0.2}, "Y 4d": {"electrons_per_atom": 1.9, "centre_eV": null, "lower_mark_eV": null, "upper_mark_eV": -1.6}, "Mn 3d": {"electrons_per_atom": 5.4, "centre_eV": -4.21, "lower_mark_eV": -5.9, "upper_mark_eV": -2.4}, "S 3p": {"electrons_per_atom": 4.7, "centre_eV": -4.63, "lower_mark_eV": -6.1, "upper_mark_eV": -3.1}}, "states_at_the_fermi_level_per_eV_per_atom": 0.28, "mean_states_per_eV_per_atom_in_ranges_from_the_fermi_level": {"−1.5 to 0 eV": 0.074, "−0.3 to 0 eV": 0.18, "0 to 0.3 eV": 0.6, "0 to 1.5 eV": 2.29}, "shares_at_the_fermi_level_percent": {"La 5d": 36, "Y 4d": 19, "Mn 3d": 18, "La 4f": 14, "S 3p": 6, "the rest": 7}, "states_at_the_fermi_level_per_eV_per_atom_of_its_element": {"La 5d": 0.45, "La 4f": 0.17, "Y 4d": 0.49, "Mn 3d": 0.44, "S 3p": 0.031}}, "ground_state": {"method": "r²SCAN", "program": "our DFT code", "energy_above_hull_meV_per_atom": 47, "magnetic_order": "antiferromagnetic"}, "notes_on_the_results": {"notes": ["Part of La 5d lies far down, among the s bands, which pull its lower mark down to −12.6 eV, and can pull its centre too, which comes out at −5.12 eV, so neither is given as a value.", "Part of Y 4d lies far down, among the s bands, which pull its lower mark down to −13.1 eV, and can pull its centre too, which comes out at −5.34 eV, so neither is given as a value.", "Within 1.5 eV of the Fermi level the density of states, per eV and atom and averaged over about 0.1 eV, is highest (7.16) at +1.35 eV. It stays above half of that from +1.12 to +1.48 eV. Unaveraged, it is under 0.002, as in a gap or a very light band, from about −2.06 to −1.26 eV.", "The remaining notes are on the crystal's structure and ground state.", "The crystal's relaxation moved far from the starting structure."]}, "run_times": {"this_property": ["Our DFT code, r²SCAN single point with density of states (36 atoms, 75 k-points, 432-point k-mesh for the density of states, spin-polarised): 23 min on 16 vCPUs (AMD EPYC)."]}}